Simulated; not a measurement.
{"formula": "Li2TaVS4", "space_group": "P-6m2", "property": "orbital make-up of the electronic states", "method": {"name": "r²SCAN, with Löwdin's projections of the states", "program": "our DFT code", "known_error": "In our tests on 61 crystals, our DFT code and VASP agreed within 0.05 eV on a centre and 1 point on a share nine times in ten, but another choice of orbitals often changes a share by 10 to 60% of itself, and typically moves a centre by 0.1 eV, or by 0.3 for an early metal's d and 0.7 for a metal's p."}, "notes": ["Our DFT code projects the states on free atoms' orbitals, made orthogonal by Löwdin's method, and our own script averages over energy, so counts and shares are approximate.", "A shell's centre is the mean energy of the middle 80% of its filled states, over all its element's atoms, and its marks are the means around their 10% and 90% points. Its count includes its share of the bonds, so a formally empty shell has one too.", "Energies are from the Fermi level, and states are counted down to −17 eV. A shell may have gaps between its marks, so its centre is a mean and needn't be a level. Weight in a distant band can pull a mark far out, and the centre too.", "Densities of states are of both spins, and are converged to about 5%, except beside narrow peaks and in dips. Those at the Fermi level are averaged over about 0.1 eV, so beside a steep edge they take in its tail.", "The rest of the states lies in shells that aren't named, such as most elements' outer s, or in no orbital, as between the atoms. Most metals' empty p shells aren't projected on, so their neighbours' counts and shares take in part of that weight.", "These states are calculated without spin–orbit coupling, which would split Ta 5d.", "The remaining notes are on the crystal's structure and ground state.", "A non-collinear magnetic order, of which none was calculated, may be lower.", "r²SCAN can give a metal moments that are too large, or that the real one lacks, and can choose the wrong order."], "caution": "The crystal's structure or ground state is in some doubt; see the notes after the results.", "structure": {"cell": {"a": 3.333, "c": 12.767}, "sites": [["Li", "2g", 0, 0, 0.2539], ["Ta", "1a", 0, 0, 0], ["V", "1b", 0, 0, 0.5], ["S", "2h", "1/3", "2/3", 0.1234], ["S", "2i", "2/3", "1/3", 0.3853]], "relaxed_in": "r²SCAN", "starting_structure": "a calculated one from the Open Quantum Materials Database"}, "values": {"filled_shells": {"Ta 5d": {"electrons_per_atom": 4.0, "centre_eV": null, "lower_mark_eV": null, "upper_mark_eV": -0.6}, "V 3d": {"electrons_per_atom": 3.8, "centre_eV": -2.7, "lower_mark_eV": -6.7, "upper_mark_eV": -0.8}, "S 3p": {"electrons_per_atom": 4.7, "centre_eV": -4.44, "lower_mark_eV": -6.5, "upper_mark_eV": -2.6}}, "states_at_the_fermi_level_per_eV_per_atom": 0.087, "mean_states_per_eV_per_atom_in_ranges_from_the_fermi_level": {"−1.5 to 0 eV": 0.31, "−0.3 to 0 eV": 0.077, "0 to 0.3 eV": 0.2, "0 to 1.5 eV": 0.26}, "shares_at_the_fermi_level_percent": {"V 3d": 55, "Ta 5d": 21, "S 3p": 19, "the rest": 5}, "states_at_the_fermi_level_per_eV_per_atom_of_its_element": {"Ta 5d": 0.15, "V 3d": 0.38, "S 3p": 0.033}}, "ground_state": {"method": "r²SCAN", "program": "our DFT code", "energy_above_hull_meV_per_atom": 18, "magnetic_order": "antiferromagnetic"}, "notes_on_the_results": {"notes": ["Part of Ta 5d lies far down, among the s bands, which pull its lower mark down to −9.9 eV, and can pull its centre too, which comes out at −3.49 eV, so neither is given as a value.", "Within 1.5 eV of the Fermi level the density of states, per eV and atom and averaged over about 0.1 eV, is highest (0.68) at +1.20 eV. It stays above half of that from +0.98 to +1.38 eV. Within 1.5 eV of the Fermi level it is lowest (0.050) at +0.80 eV.", "The remaining notes are on the crystal's structure and ground state.", "In its magnetic order, a distortion shifts atoms by up to 0.01 Å, which is averaged out in the structure that is given.", "The ground state's bands, in r²SCAN, touch or overlap only slightly, and that functional can close a real gap."]}, "run_times": {"this_property": ["Our DFT code, r²SCAN single point with density of states (32 atoms, 108 k-points, 720-point k-mesh for the density of states, spin-polarised): 2.3 min on 16 vCPUs (AMD EPYC)."]}}